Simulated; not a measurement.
{"series": "Crystals in I4/mmm with 2 Ni, 2 Si and 1 X in the primitive cell: Hall coefficients", "what_changes": "the element X, and at times its site or the structure's type", "about": "These values are gathered from the members' own records, and the series may have further members that aren't given here. A pair of members is compared in the methods that have both. The methods disagree on it if two put it in opposite orders, each by more than any stated margin, and it's otherwise too close to tell if one is within that margin. Signs are counted likewise. A percentage is null where the mean size is within the margin. Agreement between methods doesn't show that they're right.", "quantities": [{"quantity": "the mean weak-field Hall coefficient at 295 K, for equal mean free paths, in 1e-10 m³/C", "methods_and_checks": ["Plane-wave PAW DFT, on perfect crystals at zero pressure, some of which may really be disordered, or stable only at another pressure or temperature. The main method is r²SCAN. Every method takes the main one's 0 K lattice. The transport is semiclassical, and the scattering isn't calculated: all states are assumed to have equal paths. The mean is a third of the Hall tensor's trace, and is negative for electrons. Our Hall coefficients missed their lab check, which was fixed beforehand for equal paths. In 15 nonmagnetic compounds at room temperature, two of them silicides and none an aluminide, the main method's differed from the measured ones by a median 59%, with one sign wrong, and 5 of 14 elements' signs were wrong too. For equal times the compounds' differed by 57%, with no sign wrong. With the phonons' own scattering they differed by 39%, with no sign wrong, in the 14 that gave a value. Most of the measurements are of films or were read off figures, and three doubtful ones were left out. Other studies of three of our worst misses, which we looked for only afterwards, differ from those used by up to tenfold and lie nearer to ours, so these figures may overstate our errors up to twofold."], "members": [{"member": "CaNi2Si2 (I4/mmm)", "note": "In HSE06 the program warned of a possible lower state, with a gap or unpaired spins, though true metals can get that warning too. None was searched for. In r²SCAN its bands' parts of the mean Hall coefficient for equal paths nearly cancel, so unequal scattering could change even its sign.", "r²SCAN": 0.461, "PBEsol": 0.446, "LAK": 0.464, "HSE06": 0.449}, {"member": "ScNi2Si2 (I4/mmm)", "r²SCAN": 0.64, "PBEsol": 0.624, "LAK": 0.593, "HSE06": 0.679}, {"member": "YNi2Si2 (I4/mmm)", "note": "The mean Hall coefficient's sign depends on the scattering: r²SCAN's for equal paths is the opposite of that for equal times, and so may be wrong. In r²SCAN its bands' parts of the mean Hall coefficient for equal paths nearly cancel, so unequal scattering could change even its sign.", "r²SCAN": -0.079, "PBEsol": -0.024, "LAK": -0.19, "HSE06": -0.04, "r²SCAN with spin–orbit coupling": -0.097}, {"member": "ZrNi2Si2 (I4/mmm)", "note": "In HSE06 the program warned of a possible lower state, with a gap or unpaired spins, though true metals can get that warning too. None was searched for.", "r²SCAN": 0.724, "PBEsol": 0.715, "LAK": 0.723, "HSE06": 0.713, "r²SCAN with spin–orbit coupling": 0.721}, {"member": "LaNi2Si2 (I4/mmm)", "note": "In HSE06 the program warned of a possible lower state, with a gap or unpaired spins, though true metals can get that warning too. None was searched for. In r²SCAN its bands' parts of the mean Hall coefficient for equal paths nearly cancel, so unequal scattering could change even its sign.", "r²SCAN": 0.612, "PBEsol": 0.65, "LAK": 0.727, "HSE06": 0.305, "r²SCAN with spin–orbit coupling": 0.594}, {"member": "LuNi2Si2 (I4/mmm)", "note": "In r²SCAN its bands' parts of the mean Hall coefficient for equal paths nearly cancel, so unequal scattering could change even its sign.", "r²SCAN": 0.131, "PBEsol": 0.162, "LAK": -0.023, "HSE06": 0.19, "r²SCAN with spin–orbit coupling": 0.147}, {"member": "HfNi2Si2 (I4/mmm)", "note": "In HSE06 the program warned of a possible lower state, with a gap or unpaired spins, though true metals can get that warning too. None was searched for.", "r²SCAN": 0.747, "PBEsol": 0.741, "LAK": 0.749, "HSE06": 0.698, "r²SCAN with spin–orbit coupling": 0.743}], "agreement": {"margin": 0.05, "all methods": {"on_each_member's_sign": {"agree": 5, "disagree": 0, "too_close_to_tell": 2}, "on_each_pair's_order": {"agree": 14, "disagree": 2, "too_close_to_tell": 5}}, "PBEsol against r²SCAN": {"on_each_member's_sign": {"agree": 6, "disagree": 0, "too_close_to_tell": 1}, "on_each_pair's_order": {"agree": 19, "disagree": 0, "too_close_to_tell": 2}, "mean_difference": 0.0111, "mean_absolute_difference_as_percent_of_the_mean_size": 5.0, "mean_absolute_difference_in_changes_between_members_as_percent_of_their_mean_size": 9.3}, "LAK against r²SCAN": {"on_each_member's_sign": {"agree": 6, "disagree": 0, "too_close_to_tell": 1}, "on_each_pair's_order": {"agree": 17, "disagree": 0, "too_close_to_tell": 4}, "mean_difference": -0.0276, "mean_absolute_difference_as_percent_of_the_mean_size": 12.8, "mean_absolute_difference_in_changes_between_members_as_percent_of_their_mean_size": 28.2}, "HSE06 against r²SCAN": {"on_each_member's_sign": {"agree": 6, "disagree": 0, "too_close_to_tell": 1}, "on_each_pair's_order": {"agree": 16, "disagree": 1, "too_close_to_tell": 4}, "mean_difference": -0.0346, "mean_absolute_difference_as_percent_of_the_mean_size": 15.2, "mean_absolute_difference_in_changes_between_members_as_percent_of_their_mean_size": 34.5}, "r²SCAN with spin–orbit coupling against r²SCAN": {"on_each_member's_sign": {"agree": 5, "disagree": 0}, "on_each_pair's_order": {"agree": 9, "disagree": 0, "too_close_to_tell": 1}, "mean_difference": -0.0054, "mean_absolute_difference_as_percent_of_the_mean_size": 2.6, "mean_absolute_difference_in_changes_between_members_as_percent_of_their_mean_size": 3.7}}}, {"quantity": "the mean weak-field Hall coefficient at 295 K, for equal relaxation times, in 1e-10 m³/C", "methods_and_checks": ["Plane-wave PAW DFT, on perfect crystals at zero pressure, some of which may really be disordered, or stable only at another pressure or temperature. The main method is r²SCAN. Every method takes the main one's 0 K lattice. The transport is semiclassical, and the scattering isn't calculated: all states are assumed to have equal times. The mean is a third of the Hall tensor's trace, and is negative for electrons. Our Hall coefficients missed their lab check, which was fixed beforehand for equal paths. In 15 nonmagnetic compounds at room temperature, two of them silicides and none an aluminide, the main method's differed from the measured ones by a median 59%, with one sign wrong, and 5 of 14 elements' signs were wrong too. For equal times the compounds' differed by 57%, with no sign wrong. With the phonons' own scattering they differed by 39%, with no sign wrong, in the 14 that gave a value. Most of the measurements are of films or were read off figures, and three doubtful ones were left out. Other studies of three of our worst misses, which we looked for only afterwards, differ from those used by up to tenfold and lie nearer to ours, so these figures may overstate our errors up to twofold."], "members": [{"member": "CaNi2Si2 (I4/mmm)", "note": "In HSE06 the program warned of a possible lower state, with a gap or unpaired spins, though true metals can get that warning too. None was searched for. In r²SCAN its bands' parts of the mean Hall coefficient for equal paths nearly cancel, so unequal scattering could change even its sign.", "r²SCAN": 0.874, "PBEsol": 0.852, "LAK": 0.9, "HSE06": 0.759}, {"member": "ScNi2Si2 (I4/mmm)", "r²SCAN": 0.506, "PBEsol": 0.547, "LAK": 0.497, "HSE06": 0.514}, {"member": "YNi2Si2 (I4/mmm)", "note": "The mean Hall coefficient's sign depends on the scattering: r²SCAN's for equal paths is the opposite of that for equal times, and so may be wrong. In r²SCAN its bands' parts of the mean Hall coefficient for equal paths nearly cancel, so unequal scattering could change even its sign.", "r²SCAN": 0.421, "PBEsol": 0.455, "LAK": 0.404, "HSE06": 0.522, "r²SCAN with spin–orbit coupling": 0.463}, {"member": "ZrNi2Si2 (I4/mmm)", "note": "In HSE06 the program warned of a possible lower state, with a gap or unpaired spins, though true metals can get that warning too. None was searched for.", "r²SCAN": 1.07, "PBEsol": 1.1, "LAK": 1.04, "HSE06": 1.14, "r²SCAN with spin–orbit coupling": 1.08}, {"member": "LaNi2Si2 (I4/mmm)", "note": "In HSE06 the program warned of a possible lower state, with a gap or unpaired spins, though true metals can get that warning too. None was searched for. In r²SCAN its bands' parts of the mean Hall coefficient for equal paths nearly cancel, so unequal scattering could change even its sign.", "r²SCAN": 0.545, "PBEsol": 0.506, "LAK": 0.616, "HSE06": 0.66, "r²SCAN with spin–orbit coupling": 0.66}, {"member": "LuNi2Si2 (I4/mmm)", "note": "In r²SCAN its bands' parts of the mean Hall coefficient for equal paths nearly cancel, so unequal scattering could change even its sign.", "r²SCAN": 0.318, "PBEsol": 0.355, "LAK": 0.267, "HSE06": 0.37, "r²SCAN with spin–orbit coupling": 0.387}, {"member": "HfNi2Si2 (I4/mmm)", "note": "In HSE06 the program warned of a possible lower state, with a gap or unpaired spins, though true metals can get that warning too. None was searched for.", "r²SCAN": 0.947, "PBEsol": 0.979, "LAK": 0.85, "HSE06": 0.98, "r²SCAN with spin–orbit coupling": 0.944}], "agreement": {"margin": 0.05, "all methods": {"on_each_member's_sign": {"agree": 7, "disagree": 0}, "on_each_pair's_order": {"agree": 18, "disagree": 0, "too_close_to_tell": 3}}, "PBEsol against r²SCAN": {"on_each_member's_sign": {"agree": 7, "disagree": 0}, "on_each_pair's_order": {"agree": 20, "disagree": 0, "too_close_to_tell": 1}, "mean_difference": 0.0161, "mean_absolute_difference_as_percent_of_the_mean_size": 5.0, "mean_absolute_difference_in_changes_between_members_as_percent_of_their_mean_size": 9.8}, "LAK against r²SCAN": {"on_each_member's_sign": {"agree": 7, "disagree": 0}, "on_each_pair's_order": {"agree": 19, "disagree": 0, "too_close_to_tell": 2}, "mean_difference": -0.0153, "mean_absolute_difference_as_percent_of_the_mean_size": 6.4, "mean_absolute_difference_in_changes_between_members_as_percent_of_their_mean_size": 18.5}, "HSE06 against r²SCAN": {"on_each_member's_sign": {"agree": 7, "disagree": 0}, "on_each_pair's_order": {"agree": 19, "disagree": 0, "too_close_to_tell": 2}, "mean_difference": 0.0377, "mean_absolute_difference_as_percent_of_the_mean_size": 10.6, "mean_absolute_difference_in_changes_between_members_as_percent_of_their_mean_size": 24.8}, "r²SCAN with spin–orbit coupling against r²SCAN": {"on_each_member's_sign": {"agree": 5, "disagree": 0}, "on_each_pair's_order": {"agree": 10, "disagree": 0}, "mean_difference": 0.0466, "mean_absolute_difference_as_percent_of_the_mean_size": 7.2, "mean_absolute_difference_in_changes_between_members_as_percent_of_their_mean_size": 14.5}}}, {"quantity": "the transverse magnetoresistance at 295 K, in 10 T and for a path of 10 nm, in %", "methods_and_checks": ["Plane-wave PAW DFT, on perfect crystals at zero pressure, some of which may really be disordered, or stable only at another pressure or temperature. The main method is r²SCAN. Every method takes the main one's 0 K lattice. The transport is semiclassical, and the scattering isn't calculated: all states are assumed to have equal paths. It's a mean over three axes at right angles, and has no lab check."], "members": [{"member": "CaNi2Si2 (I4/mmm)", "note": "In HSE06 the program warned of a possible lower state, with a gap or unpaired spins, though true metals can get that warning too. None was searched for. In r²SCAN, PBEsol and LAK the program warned that the magnetoresistance hadn't converged for some directions of the field.", "r²SCAN": 1.2, "PBEsol": 1.2, "LAK": 1.2, "HSE06": 1.2}, {"member": "ScNi2Si2 (I4/mmm)", "r²SCAN": 0.74, "PBEsol": 0.73, "LAK": 0.79, "HSE06": 0.71}, {"member": "YNi2Si2 (I4/mmm)", "r²SCAN": 0.84, "PBEsol": 0.84, "LAK": 0.88, "HSE06": 0.88, "r²SCAN with spin–orbit coupling": 0.78}, {"member": "ZrNi2Si2 (I4/mmm)", "note": "In HSE06 the program warned of a possible lower state, with a gap or unpaired spins, though true metals can get that warning too. None was searched for.", "r²SCAN": 0.72, "PBEsol": 0.74, "LAK": 0.75, "HSE06": 0.67, "r²SCAN with spin–orbit coupling": 0.69}, {"member": "LaNi2Si2 (I4/mmm)", "note": "In HSE06 the program warned of a possible lower state, with a gap or unpaired spins, though true metals can get that warning too. None was searched for.", "r²SCAN": 1.0, "PBEsol": 1.1, "LAK": 0.99, "HSE06": 0.95, "r²SCAN with spin–orbit coupling": 0.88}, {"member": "LuNi2Si2 (I4/mmm)", "r²SCAN": 0.83, "PBEsol": 0.82, "LAK": 0.89, "HSE06": 0.83, "r²SCAN with spin–orbit coupling": 0.76}, {"member": "HfNi2Si2 (I4/mmm)", "note": "In HSE06 the program warned of a possible lower state, with a gap or unpaired spins, though true metals can get that warning too. None was searched for.", "r²SCAN": 0.76, "PBEsol": 0.77, "LAK": 0.78, "HSE06": 0.7, "r²SCAN with spin–orbit coupling": 0.71}], "agreement": {"margin": 0.01, "all methods": {"on_each_member's_sign": {"agree": 7, "disagree": 0}, "on_each_pair's_order": {"agree": 18, "disagree": 0, "too_close_to_tell": 3}}, "PBEsol against r²SCAN": {"on_each_member's_sign": {"agree": 7, "disagree": 0}, "on_each_pair's_order": {"agree": 19, "disagree": 0, "too_close_to_tell": 2}, "mean_difference": 0.0157, "mean_absolute_difference_as_percent_of_the_mean_size": 2.5, "mean_absolute_difference_in_changes_between_members_as_percent_of_their_mean_size": 19.6}, "LAK against r²SCAN": {"on_each_member's_sign": {"agree": 7, "disagree": 0}, "on_each_pair's_order": {"agree": 19, "disagree": 0, "too_close_to_tell": 2}, "mean_difference": 0.0271, "mean_absolute_difference_as_percent_of_the_mean_size": 3.4, "mean_absolute_difference_in_changes_between_members_as_percent_of_their_mean_size": 16.2}, "HSE06 against r²SCAN": {"on_each_member's_sign": {"agree": 7, "disagree": 0}, "on_each_pair's_order": {"agree": 19, "disagree": 0, "too_close_to_tell": 2}, "mean_difference": -0.0214, "mean_absolute_difference_as_percent_of_the_mean_size": 3.8, "mean_absolute_difference_in_changes_between_members_as_percent_of_their_mean_size": 22.1}, "r²SCAN with spin–orbit coupling against r²SCAN": {"on_each_member's_sign": {"agree": 5, "disagree": 0}, "on_each_pair's_order": {"agree": 9, "disagree": 0, "too_close_to_tell": 1}, "mean_difference": -0.066, "mean_absolute_difference_as_percent_of_the_mean_size": 8.0, "mean_absolute_difference_in_changes_between_members_as_percent_of_their_mean_size": 31.2}}}, {"quantity": "the mean weak-field Hall coefficient at 295 K, for the phonons' own scattering, in 1e-10 m³/C", "methods_and_checks": ["Plane-wave PAW DFT, on perfect crystals at zero pressure, some of which may really be disordered, or stable only at another pressure or temperature. The main method is r²SCAN. The linearised Boltzmann equation was solved at 295 K, at each functional's own 0 K lattice and without spin–orbit coupling, with harmonic phonons and their couplings from density-functional perturbation theory. It leaves out thermal expansion, anharmonicity, defects and all other scattering. The mean is a third of the Hall tensor's trace, and is negative for electrons. Our Hall coefficients missed their lab check, which was fixed beforehand for equal paths. In 15 nonmagnetic compounds at room temperature, two of them silicides and none an aluminide, the main method's differed from the measured ones by a median 59%, with one sign wrong, and 5 of 14 elements' signs were wrong too. For equal times the compounds' differed by 57%, with no sign wrong. With the phonons' own scattering they differed by 39%, with no sign wrong, in the 14 that gave a value. Most of the measurements are of films or were read off figures, and three doubtful ones were left out. Other studies of three of our worst misses, which we looked for only afterwards, differ from those used by up to tenfold and lie nearer to ours, so these figures may overstate our errors up to twofold."], "members": [{"member": "ScNi2Si2 (I4/mmm)", "r²SCAN": 0.405}, {"member": "ZrNi2Si2 (I4/mmm)", "note": "In HSE06 the program warned of a possible lower state, with a gap or unpaired spins, though true metals can get that warning too. None was searched for.", "r²SCAN": 0.8}, {"member": "HfNi2Si2 (I4/mmm)", "note": "In HSE06 the program warned of a possible lower state, with a gap or unpaired spins, though true metals can get that warning too. None was searched for.", "r²SCAN": 0.591}]}]}